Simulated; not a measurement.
{"formula": "Zn3Fe2O7", "space_group": "Cmc2_1", "property": "magnetic ground state among collinear orders", "method": {"name": "r²SCAN+U (U = 2.5 eV on Fe)", "program": "dft", "known_error": "On oxides and halides with a U in our tests, it told rightly whether a magnet has a net moment or is an antiferromagnet in 158 of 184, missed measured ordered moments by 0.3 μB on average, and gave an order to 10 of 11 that really have none. Its competing phases and elements may have used any of our builds. Put on one zero, their energies agreed within 0.13 meV per atom in nine of ten, but about one magnetic run in fifty ended in another state."}, "notes": ["The moments are spins alone, and a site's is that within a sphere whose radius is about 0.4 of its atom's shortest bond.", "A label such as O3 counts that element's sites, in the structure's order.", "In our tests on oxides, the gap in r²SCAN with a U missed measured ones by 0.5 eV on average, and was about as often too wide as too narrow."], "caution": "Some of these results are doubtful; see the notes after them.", "structure": {"cell": {"a": 17.679, "b": 5.248, "c": 5.121}, "sites": [["Zn", "4a", 0, 0.2261, 0], ["Zn", "8b", 0.196, 0.2685, 0.0718], ["Fe", "8b", 0.1035, 0.2579, 0.526], ["O", "4a", 0, 0.1449, 0.61], ["O", "8b", 0.0784, 0.4045, 0.2083], ["O", "8b", 0.1331, 0.0774, 0.816], ["O", "8b", 0.2044, 0.3621, 0.4588]], "relaxed_in": "r²SCAN+U (U = 2.5 eV on Fe)", "starting_structure": "a calculated one from the Alexandria database"}, "values": {"magnetic_order": "antiferromagnetic", "kind_of_order_is_decided_in_this_method": true, "net_moment_μB_per_formula_unit": 0.0, "site_moments_μB": {"Fe": [3.34, -3.34], "O3": [0.04, -0.04]}, "list_of_orders": [{"order": "the ground state's order (spins opposed in 3/5 of the Fe–Fe pairs at 3.66 Å, none at 5.12 Å and half at 5.79 Å)", "energy_meV_per_magnetic_atom": -15.7}, {"order": "spins opposed in 2/5 of the Fe–Fe pairs at 3.66 Å, none at 5.12 Å and half at 5.79 Å", "energy_meV_per_magnetic_atom": -8.2}, {"order": "spins opposed in 1/5 of the Fe–Fe pairs at 3.66 Å, none at 5.12 Å and all at 5.79 Å", "energy_meV_per_magnetic_atom": -7.7}, {"order": "spins opposed in 1/5 of the Fe–Fe pairs at 3.66 Å, none at 5.12 Å and none at 5.79 Å", "energy_meV_per_magnetic_atom": -6.8}, {"order": "parallel spins", "energy_meV_per_magnetic_atom": 0}, {"order": "spins opposed in all of the Fe–Fe pairs at 3.66 Å, none at 5.12 Å and none at 5.79 Å", "energy_meV_per_magnetic_atom": 16.1}]}, "ground_state": {"method": "r²SCAN+U", "program": "dft", "energy_above_hull_meV_per_atom": 116}, "notes_on_the_results": {"notes": ["By their coarse meshes of k-points, the list's energies can be several meV off.", "Spins are opposed in all of the Fe–Fe pairs at 3.61 Å and in all at 3.66 Å.", "This is the lowest state found from 20 collinear starts. The list's distances and energies, per Fe, are from rougher runs with fewer k-points, on the structure relaxed from parallel spins. With the two compared states relaxed and with the full k-points, this state lies 25 meV per Fe below parallel spins. The list leaves out further states, from −5.8 up. In the list, the state at 0 is a metal.", "The electrons with a U may settle in several states, and this is the lowest that a search found in this cell."]}}